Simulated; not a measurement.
{"formula": "Cs2Li2ThSe4", "space_group": "C2/m", "property": "relaxed structure and formation energy", "method": {"name": "r²SCAN+rVV10", "program": "our DFT code"}, "notes": ["A learned potential took the relaxation's first steps, and DFT finished it. No distortion of lower symmetry was looked for, except any that an order of spins or orbitals brings, so the crystal may be unstable against one.", "The values with spin–orbit coupling rest on a further run, with no atom moved. All the others leave it out. In our tests on ThN and ThTe, the coupling raised the formation energy by 0.01 eV per atom in our DFT code, but by 0.06 and 0.03 in VASP.", "The hull is built from a list of measured and predicted phases of these elements, in the same method. Most of those were relaxed by a learned potential and then loosely by DFT, which in a few left the potential's cell as it was.", "In our tests the cohesive energies of Th to Cm missed by up to 1 eV per atom.", "A label such as Se1 counts that element's sites, in the structure's order.", "The formation energy is relative to bcc Cs, bcc Li, fcc Th and trigonal Se.", "Our list of phases has no other structure of this formula, so none was compared.", "Thorium has no stable isotope, so this crystal is radioactive.", "The gap in r²SCAN+rVV10 is typically 20 to 30% too narrow, by our tests."], "structure": {"cell": {"a": 15.838, "b": 4.366, "c": 8.232, "beta": 108.91}, "sites": [["Cs", "4i", 0.14, 0, 0.5632], ["Li", "4i", 0.3182, 0, 0.0143], ["Th", "2a", 0, 0, 0], ["Se", "4i", 0.1924, 0, 0.1534], ["Se", "4i", 0.4814, 0, 0.2256]], "relaxed_in": "r²SCAN+rVV10", "before_relaxation": {"source": "a calculated one from the Alexandria database", "space_group": "C2/m", "cell": {"a": 16.027, "b": 4.426, "c": 8.361, "beta": 109.03}, "sites": [["Cs", "4i", 0.1403, 0, 0.5673], ["Li", "4i", 0.3193, 0, 0.0138], ["Th", "2a", 0, 0, 0], ["Se", "4i", 0.1915, 0, 0.1507], ["Se", "4i", 0.4825, 0, 0.2218]]}}, "values": {"formation_energy_eV_per_atom": -1.731, "energy_above_hull_meV_per_atom": 0, "cohesive_energy_eV_per_atom": 4.17, "band_gap_eV": 2.39, "gap_is_direct": false, "least_direct_gap_eV": 2.57, "density_g_per_cm3": 5.1, "volume_Å3_per_atom": 29.92, "magnetic_order": "none", "formation_energy_with_spin_orbit_eV_per_atom": -1.731, "band_gap_with_spin_orbit_eV": 2.37, "least_direct_gap_with_spin_orbit_eV": 2.51, "dimensions_of_bonding": 3, "is_polar": false, "nearest_neighbours_Å": {"Li–Se": 2.56, "Th–Se": 2.9, "Cs–Se": 3.64}, "neighbours": {"Cs": "7 Se at 3.64 to 3.78 Å", "Li": "4 Se (2 at 2.56, 1 at 2.60 and 1 at 2.61 Å) [LiSe₄ tetrahedron, angles 104 to 117°]", "Th": "6 Se (2 at 2.90 and 4 at 2.94 Å) [ThSe₆ octahedron, angles 84 to 96°]", "Se1": "3 Li (2 at 2.56 and 1 at 2.60 Å), 1 Th at 2.90 Å and 3 Cs (2 at 3.64 and 1 at 3.73 Å)", "Se2": "1 Li at 2.61 Å, 2 Th at 2.94 Å and 4 Cs (2 at 3.70 and 2 at 3.78 Å)"}, "shortest_distances_of_other_pairs_Å": {"Li–Li": 3.03, "Li–Th": 3.64, "Cs–Li": 3.87}, "lowest_mixture_of_other_formulas": [{"formula": "CsLiThSe3", "space_group": "Cmcm", "share_of_atoms": 0.667, "formation_energy_eV_per_atom": -1.831, "structure_is_from": "OQMD"}, {"formula": "CsLiSe", "space_group": "P4/nmm", "share_of_atoms": 0.333, "formation_energy_eV_per_atom": -1.406, "structure_is_by_analogy": true}], "energy_above_that_mixture_meV_per_atom": -42}, "notes_on_the_results": {"notes": ["Through its 4 Se, Li shares edges with 2 Li and 2 Th, and corners with 2 Li (Li–Se–Li 117°) and 1 Th. Through its 6 Se, Th shares edges with 4 Li and 2 Th, and corners with 2 Li. That count leaves out Cs.", "The relaxed crystal is itself among the listed phases, one from Alexandria.", "No moments survive from a start with parallel spins.", "The band gap is indirect, from the zone-boundary point k = (1, 0, −0.5) to the zone-boundary point k = (1, 0, 0). The least direct gap lies at the zone-boundary point k = (1, 0, 0). Here k is in the reciprocal axes of the conventional cell."], "on_the_method": {"known_error": "On compounds with a large volume per atom in our tests, it missed measured formation enthalpies by 0.06 eV per atom and volumes by 1.7% on average. Its competing phases and elements may have used any of our builds. Put on one zero, their energies agreed within 0.13 meV per atom in nine of ten, but about one magnetic run in fifty ended in another state."}}, "run_times": {"relaxation_and_ground_state": ["The learned potential PET-MAD, first guess at the structure, which DFT may not use (9 atoms): 27 s on 4 vCPUs (AMD EPYC).", "Our DFT code, r²SCAN+rVV10 single point, 3 runs (9 atoms): from 10 s (24 k-points) to 33 s (144 k-points) on 4 vCPUs (Intel Xeon), summing to 58 s.", "Our DFT code, r²SCAN+rVV10 relaxation (9 atoms, 36 k-points, 5 steps): 8 s on 16 vCPUs (Intel Xeon).", "Our DFT code, r²SCAN+rVV10 single point with band energies (9 atoms, 36 k-points, bands at 86 k-points): 9 s on 16 vCPUs (Intel Xeon).", "Our DFT code, r²SCAN+rVV10 single point with band energies, 2 runs (9 atoms, 36 k-points): 15 s (bands at 11 k-points) and 21 s (bands at 21 k-points) on 4 vCPUs (Intel Xeon).", "Our DFT code, r²SCAN+rVV10+SOC single point with band energies (9 atoms, 24 k-points, bands at 11 k-points): 14 s on 16 vCPUs (Intel Xeon).", "Together these used 16 vCPU-minutes."]}}